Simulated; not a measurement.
{"formula": "KYGeCl6", "space_group": "P-31c", "property": "orbital make-up of the electronic states", "method": {"name": "r²SCAN+rVV10, with Löwdin's projections of the states", "program": "our DFT code", "known_error": "In our tests on 61 crystals, our DFT code and VASP agreed within 0.05 eV on a centre and 1 point on a share nine times in ten, but another choice of orbitals often changes a share by 10 to 60% of itself, and typically moves a centre by 0.1 eV, or by 0.3 for an early metal's d and 0.7 for a metal's p."}, "notes": ["Our DFT code projects the states on free atoms' orbitals, made orthogonal by Löwdin's method, and our own script averages over energy, so counts and shares are approximate.", "A shell's centre is the mean energy of the middle 80% of its filled states, over all its element's atoms, and its marks are the means around their 10% and 90% points. Its count includes its share of the bonds, so a formally empty shell has one too.", "Energies are from the valence-band top, and states are counted down to −17 eV. A shell may have gaps between its marks, so its centre is a mean and needn't be a level. Weight in a distant band can pull a mark far out, and the centre too.", "The shares of the highest filled and the lowest empty state are means over any states that are degenerate with them. Those within 0.3 eV can differ, since a flatter band nearby can outweigh that state.", "The rest of the states lies in shells that aren't named, such as most elements' outer s, or in no orbital, as between the atoms. Most metals' empty p shells aren't projected on, so their neighbours' counts and shares take in part of that weight.", "The d shell of Y is wide enough to take in part of the neighbours' states, so its weight in the filled states can be too high.", "The remaining notes are on the crystal's structure and ground state.", "The gap of a halide in r²SCAN+rVV10 is typically 25 to 35% too narrow, by our tests."], "values": {"filled_shells": {"K 3p": {"electrons_per_atom": 6.0, "centre_eV": -11.98, "lower_mark_eV": -12.0, "upper_mark_eV": -12.0}, "Y 4d": {"electrons_per_atom": 1.6, "centre_eV": null, "lower_mark_eV": null, "upper_mark_eV": -1.6}, "Ge 4s": {"electrons_per_atom": 2.0, "centre_eV": -5.23, "lower_mark_eV": -8.5, "upper_mark_eV": 0.0}, "Ge 4p": {"electrons_per_atom": 1.4, "centre_eV": null, "lower_mark_eV": null, "upper_mark_eV": -2.7}, "Cl 3p": {"electrons_per_atom": 5.5, "centre_eV": -2.22, "lower_mark_eV": -3.4, "upper_mark_eV": -1.3}}, "shares_within_0.3_eV_of_the_valence_band_top_percent": {"Cl 3p": 66, "Ge 4s": 29, "Y 4d": 4, "the rest": 2}, "shares_within_0.3_eV_of_the_conduction_band_bottom_percent": {"Y 4d": 46, "Ge 4p": 37, "Cl 3p": 8, "the rest": 8}, "shares_of_the_highest_filled_state_percent": {"Cl 3p": 66, "Ge 4s": 29, "Y 4d": 3, "the rest": 2}, "shares_of_the_lowest_empty_state_percent": {"Ge 4p": 42, "Y 4d": 42, "Cl 3p": 7, "the rest": 8}}, "structure": {"cell": {"a": 6.899, "c": 12.992}, "sites": [["K", "2b", 0, 0, 0], ["Y", "2c", "1/3", "2/3", 0.25], ["Ge", "2d", "2/3", "1/3", 0.25], ["Cl", "12i", 0.0023, 0.3701, 0.1348]], "relaxed_in": "r²SCAN+rVV10", "starting_structure": "a calculated one from the Alexandria database"}, "ground_state": {"method": "r²SCAN+rVV10", "program": "our DFT code", "energy_above_hull_meV_per_atom": 41, "magnetic_order": "none"}, "notes_on_the_results": {"notes": ["Part of Y 4d lies far down, among the s bands, which pull its lower mark down to −14.4 eV, and can pull its centre too, which comes out at −4.25 eV, so neither is given as a value.", "Part of Ge 4p lies far down, among the s bands, which pull its lower mark down to −14.4 eV, and can pull its centre too, which comes out at −4.81 eV, so neither is given as a value.", "The highest energy at which K 3p holds most of the states is −11.95 eV, and the next band begins 4.85 eV above that."]}, "run_times": {"this_property": ["Our DFT code, r²SCAN+rVV10 single point with density of states (18 atoms, 75 k-points, 500-point k-mesh for the density of states): 35 s on 16 vCPUs (Intel Xeon)."]}}